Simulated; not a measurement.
{"formula": "K3CeY3Te8", "space_group": "R-3m", "property": "orbital make-up of the electronic states", "method": {"name": "r²SCAN+rVV10, with Löwdin's projections of the states", "program": "our DFT code", "known_error": "In our tests on 61 crystals, our DFT code and VASP agreed within 0.05 eV on a centre and 1 point on a share nine times in ten, but another choice of orbitals often changes a share by 10 to 60% of itself, and typically moves a centre by 0.1 eV, or by 0.3 for an early metal's d and 0.7 for a metal's p."}, "notes": ["Our DFT code projects the states on free atoms' orbitals, made orthogonal by Löwdin's method, and our own script averages over energy, so counts and shares are approximate.", "A shell's centre is the mean energy of the middle 80% of its filled states, over all its element's atoms, and its marks are the means around their 10% and 90% points. Its count includes its share of the bonds, so a formally empty shell has one too.", "Energies are from the valence-band top, and states are counted down to −12 eV, or −17 for K 3p, Ce 5d, Y 4d, Te 5s and Te 5p. A shell may have gaps between its marks, so its centre is a mean and needn't be a level. Weight in a distant band can pull a mark far out, and the centre too.", "The shares of the highest filled and the lowest empty state are means over any states that are degenerate with them. Those within 0.3 eV can differ, since a flatter band nearby can outweigh that state.", "The rest of the states lies in shells that aren't named, such as most elements' outer s, or in no orbital, as between the atoms. Most metals' empty p shells aren't projected on, so their neighbours' counts and shares take in part of that weight.", "The d shells of Ce and Y are wide enough to take in part of the neighbours' states, so their weight in the filled states can be too high.", "These states are calculated without spin–orbit coupling, which would split Ce 4f and Te 5p.", "The remaining notes are on the crystal's structure and ground state.", "r²SCAN leaves the 4f electron of trivalent Ce at the Fermi level, which can make an insulator a metal. A partly filled 4f shell has several states in r²SCAN, and a calculation can end in one that is up to 0.1 eV per atom above the lowest.", "Without spin–orbit coupling, a narrow gap in r²SCAN+rVV10 of a compound of Sb, Te, Hg or Tl can be too wide as well as too narrow.", "With spin–orbit coupling a gap in r²SCAN+rVV10 is usually too narrow, so it needn't be nearer the real one than the gap without."], "caution": "The crystal's structure or ground state is in some doubt; see the notes after the results.", "values": {"filled_shells": {"K 3p": {"electrons_per_atom": 6.0, "centre_eV": -13.63, "lower_mark_eV": -13.7, "upper_mark_eV": -13.6}, "Ce 5d": {"electrons_per_atom": 2.1, "centre_eV": null, "lower_mark_eV": null, "upper_mark_eV": -1.0}, "Ce 4f": {"electrons_per_atom": 1.1, "centre_eV": -0.57, "lower_mark_eV": -1.4, "upper_mark_eV": -0.2}, "Y 4d": {"electrons_per_atom": 1.8, "centre_eV": null, "lower_mark_eV": null, "upper_mark_eV": -1.0}, "Te 5s": {"electrons_per_atom": 1.7, "centre_eV": -9.94, "lower_mark_eV": -10.3, "upper_mark_eV": -9.5}, "Te 5p": {"electrons_per_atom": 4.7, "centre_eV": -1.51, "lower_mark_eV": -2.6, "upper_mark_eV": -0.5}}, "shares_within_0.3_eV_of_the_valence_band_top_percent": {"Te 5p": 77, "Ce 4f": 18, "Y 4d": 3, "Ce 5d": 1, "the rest": 1}, "shares_within_0.3_eV_of_the_conduction_band_bottom_percent": {"Ce 4f": 95, "Te 5p": 3, "Y 4d": 1}, "shares_of_the_highest_filled_state_percent": {"Te 5p": 74, "Ce 4f": 25, "the rest": 1}, "shares_of_the_lowest_empty_state_percent": {"Ce 4f": 99}}, "structure": {"cell": {"a": 8.868, "c": 24.522}, "sites": [["K", "9d", 0.5, 0, 0.5], ["Ce", "3a", 0, 0, 0], ["Y", "9e", 0.5, 0, 0], ["Te", "6c", 0, 0, 0.2627], ["Te", "18h", 0.1655, 0.8345, 0.5963]], "relaxed_in": "r²SCAN+rVV10", "starting_structure": "a calculated one from the Alexandria database"}, "ground_state": {"method": "r²SCAN+rVV10", "program": "our DFT code", "energy_above_hull_meV_per_atom": 52, "magnetic_order": "none"}, "notes_on_the_results": {"notes": ["Part of Ce 5d lies far down, among the s bands, which pull its lower mark down to −8.8 eV, and can pull its centre too, which comes out at −2.37 eV, so neither is given as a value.", "Part of Y 4d lies far down, among the s bands, which pull its lower mark down to −8.4 eV, and can pull its centre too, which comes out at −2.21 eV, so neither is given as a value.", "The highest energy at which K 3p holds most of the states is −13.57 eV, and the next band begins 2.90 eV above that.", "The remaining notes are on the crystal's structure and ground state.", "Its Ce comes out tetravalent, with no moment, which is doubtful in a compound without N, O, F or Cl: in our tests Ce was trivalent in all 30 such compounds that had a gap and a measured structure, though most of their formulas ask for that. So the real crystal, if it exists, may have moments on Ce, and then a narrower gap or none, whatever the method's usual error."]}, "run_times": {"this_property": ["Our DFT code, r²SCAN+rVV10 single point with density of states (15 atoms, 4×4×4 k-mesh, 8×8×8 k-mesh for the density of states): 52 s on 16 vCPUs (Intel Xeon)."]}}